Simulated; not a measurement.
{"formula": "AlSiSe3", "space_group": "P-31m", "property": "spin–orbit splittings at the band edges", "method": {"name": "r²SCAN with spin–orbit coupling", "program": "dft", "known_error": "In our tests on 11 semiconductors with no atom heavier than tellurium, r²SCAN's split-off energies were typically 5% under the measured ones (in Carrier and Wei, arXiv:cond-mat/0403409), while its gaps are usually too narrow, and its spin splittings have had only one test against measurement (Sakano et al., arXiv:1205.3005)."}, "notes": ["The bands, and so the gap, were made self-consistent with spin–orbit coupling, with no atom moved.", "The crystal has an inversion, which with time reversal keeps every level twofold, so no band's spins are split.", "Coordinates of k are in the reciprocal axes of the conventional cell.", "The remaining notes are on the crystal's structure and ground state.", "The gap in r²SCAN+rVV10 is typically 20 to 30% too narrow, by our tests."], "structure": {"cell": {"a": 6.278, "c": 6.681}, "sites": [["Al", "2c", "1/3", "2/3", 0], ["Si", "2e", 0, 0, 0.1672], ["Se", "6k", 0.3541, 0, 0.2447]], "relaxed_in": "r²SCAN+rVV10", "starting_structure": "a calculated one, made by putting other elements into a structure from the Materials Project or the Crystallography Open Database and relaxing it with the learned potential PET-OMat"}, "values": {"r²SCAN_gap_without_the_coupling_eV": 2.15, "r²SCAN_gap_with_the_coupling_eV": 2.14, "valence_top_at": "near k = (0.25, 0.23, 0.15)", "conduction_bottom_at": "Γ", "valence_spin_splitting_meV": 0, "valence_spin_splitting_coefficient_α_eV_Å": 0, "conduction_spin_splitting_meV": 0, "conduction_spin_splitting_coefficient_α_eV_Å": 0}, "ground_state": {"method": "r²SCAN+rVV10", "program": "dft", "energy_above_hull_meV_per_atom": 1, "magnetic_order": "none"}, "notes_on_the_results": {"notes": ["Without the coupling, neither edge is a threefold level that lies clear of the other bands, so no split-off energy is given."]}, "run_times": {"this_property": ["r²SCAN single point, 2 runs (10 atoms): 6 s (4×4×4 k-mesh) and 8 s (192 k-points) on 4 vCPUs.", "r²SCAN single point with band energies, 3 runs (10 atoms, 4×4×4 k-mesh): from 7 s (bands at 36 k-points) to 23 s (bands at 54 k-points) on 4 vCPUs, summing to 46 s.", "r²SCAN+SOC single point with band energies (10 atoms, 4×4×4 k-mesh, with a search for the band edges over many further k-points): 10 s on 16 vCPUs (AMD EPYC).", "Together these used 6.7 vCPU-minutes."]}}